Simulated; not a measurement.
{"formula": "SrTiO3", "space_group": "Pm-3m", "property": "point defect", "of": {"defect": "Zr on Sr's site"}, "method": {"name": "HSE06 supercell at one k-point, with the atoms relaxed from where r²SCAN left them after a search in PBEsol, and corrected for its size, with r²SCAN's changes of energy in a larger supercell of 130 atoms", "program": "VASP 6.6.1, with our DFT code for the band gap and the permittivities, and pydefect 0.10.1 for the correction", "known_error": "Twelve levels of V to Ni in five semiconductors, none an oxide or halide, lay 0.2 eV too near the valence band on average and up to 0.75; those tests had no larger supercell, no relaxation in the hybrid and no 4d or 5d guest. This method failed a later check on impurities of many sorts, though it would have passed without the cases in Ge. It missed 11 of 52 measured levels, and we allowed at most a fifth. With each missed one put at a band edge, it was off by 17% of the gap on average, and a guess of mid-gap by 24%. That leaves out 54 more, which it hadn't settled or hadn't been run for. Of the 33 in hosts other than Ge it missed 2, and was off by 9%, against that guess's 24%."}, "notes": ["Each charge's spin was chosen at a k-point that splits degenerate levels, and in PBEsol unless another came close there, so a higher one may be the true one. Only the nearest neighbours are listed, so longer bonds may be left out.", "A shallow level's depth isn't the hybrid's own, since the model takes its mass and permittivity from the study in r²SCAN. In such a compound of Ti, HSE06's gap may be too wide as well as too narrow, and the levels' depths err with it.", "The remaining notes are on the crystal's structure and ground state.", "The gap in r²SCAN is typically 20 to 30% too narrow, by our tests."], "caution": "Some of these results are doubtful; see the notes after them.", "values": {"host_band_gap_eV": 3.34, "stable_charges": [2, 1, 0], "further_charges_may_be_stable": true, "transition_levels": [{"charges": "+2/+1", "above_valence_band_eV": 3.34, "below_conduction_band_eV": 0.0, "kind": "shallow donor"}, {"charges": "+1/0", "above_valence_band_eV": 3.34, "below_conduction_band_eV": 0.0, "kind": "shallow donor"}]}, "structure": {"cell": {"a": 3.907}, "sites": [["Sr", "1a", 0, 0, 0], ["Ti", "1b", 0.5, 0.5, 0.5], ["O", "3c", 0, 0.5, 0.5]], "relaxed_in": "r²SCAN", "starting_structure": "a measured one from the Crystallography Open Database"}, "ground_state": {"method": "r²SCAN", "program": "our DFT code", "energy_above_hull_meV_per_atom": 0, "magnetic_order": "none"}, "notes_on_the_results": {"notes": ["The perfect crystal gains by a distortion that a defect or a carrier set off in another calculation, so it is probably unstable at 0 K, and these numbers are for the undistorted form.", "Charges from +2 to 0 were calculated, in a supercell of 60 atoms whose images lie 9.6 Å apart. There, at one mean-value k-point, away from Γ, VASP relaxed eleven defect structures with PBEsol, and then, with r²SCAN, the best at each charge that the defect held. A relaxation stops, often at its first step in the second functional, once it is predicted to gain under 4 meV more in the first or 8 meV in the second, and that gain is counted. One that runs out of steps may have up to 50 meV left. The size correction (after Kumagai and Oba) uses a static permittivity taken as over 200. In our DFT code's perturbation theory with r²SCAN a polar vibration is imaginary, at 87i cm⁻¹, so the crystal has no static permittivity of its own, and that vibration is taken as real and very soft.", "VASP then relaxed the perfect cell and two of the defect's structures in HSE06, on the same lattice. The perfect cell's atoms hardly moved. The valence-band top is the perfect cell's highest level, moved by r²SCAN's step from its k-point to the true top, and the gap of 3.3 eV is HSE06's by our DFT code.", "With r²SCAN, VASP also relaxed the states that are stable or nearly so in a larger supercell, of 130 atoms whose images lie 12.4 Å apart, and corrected them likewise. That changed their energies by −0.05 eV at +2. HSE06 wasn't run in that cell, and its energies at those charges are given the same changes.", "As the Fermi level rises through the gap, the defect's charge goes from +2 to +1, then 0. (+2/+1) is shallow: no deeper state of its electron was found, and a hydrogen-like model with a calculated band mass of 0.9 free-electron masses binds it by under 0.01 eV. (+1/0) is shallow: no deeper state of its electron was found, and a hydrogen-like model with a calculated band mass of 0.9 free-electron masses binds it by under 0.01 eV. No negative state was found to be stable in the gap.", "Counting from the valence-band top, the study from r²SCAN's energies, in the same gap, has (+2/+1) shallow, under 0.01 eV from the conduction-band bottom by a hydrogen-like model; (+1/0) shallow, under 0.01 eV from the conduction-band bottom by a hydrogen-like model.", "At a charge of +2, it has 6 O at 2.05 to 2.25 Å, where Sr had 12 O at 2.76 Å (of which 6 O are now 3.21 to 3.44 Å away), and lies 0.7 Å off the site.", "In HSE06 some of the charge is in a band at a charge of +1, so that state is left out.", "The defect's own relaxation in HSE06 gained 0.05 eV at +2.", "Where Zr has a partly filled d or f shell, its levels are less sure, since its starting structures and spins come from semilocal functionals, and a hybrid too can misplace such a shell. No run was made at a negative charge, since the search stops where PBEsol shows no level of the defect's own for more electrons, so such a state isn't ruled out.", "These further numbers aren't settled. A state at a charge of +1 isn't counted, since some of the charge is in a band. If it is counted, then by HSE06's own states, at +2 and +1, (+2/+1) lies 0.29 eV inside the conduction band. The energy of so spread an electron depends on the cell. At its one k-point, the perfect crystal's lowest empty level lies 0.37 eV above the conduction-band bottom, and the electron gains up to 0.18 eV by exchange with itself.", "The functionals r²SCAN, HSE06 and DD-RSH-CAM agree that this defect can turn positive (a donor level), and that it is stable at a charge of +2, +1 and 0. A level counts here however deep it is, and needn't dope the crystal. Further charges may be stable in each. Of the levels that can be compared, (+2/+1) differs most: r²SCAN, HSE06 and DD-RSH-CAM put it 100%, 100% and 88% of the way up their gaps, and differ by 12% of the gap. In r²SCAN and HSE06 it is taken as shallow, with a hydrogen-like model's depth. Levels that aren't settled in DD-RSH-CAM are left out of this comparison, and the functionals may differ more on those. These results aren't independent: each hybrid starts from r²SCAN's structures and spins and tries no other charge, and r²SCAN takes HSE06's band edges.", "Across a series of dopants on Sr's site in this crystal, r²SCAN, HSE06 and DD-RSH-CAM mostly agree on the trend of the levels that all three give as values. Among 10 dopants, 25 pairs of those levels have the same charges and lie at least 5% of the gap apart in some functional, and all three put 23 of these pairs in the same order. That leaves out any level that one of them doesn't settle, on which they may agree less. On whether a dopant can turn positive, negative, both or neither anywhere in the gap, they agree for 6 of the 7 whose stable charges all three give."]}, "run_times": {"this_property": ["Our DFT code, r²SCAN single point (5 atoms, 128 k-points): 6 s on 4 vCPUs (Intel Xeon Platinum 8259CL).", "Our DFT code, HSE06 single point (5 atoms, 128 k-points): 5 s on 16 vCPUs (AMD EPYC).", "Our DFT code, r²SCAN single point with band energies (5 atoms, 500 k-points, bands at 4 k-points): 4 s on 4 vCPUs (AMD EPYC).", "Our DFT code, r²SCAN DFPT Γ-point phonons, permittivity and Born charges with their ground state (5 atoms, 256 k-points, further k-points of its own for the field's response): 16 s on 4 vCPUs (Intel Xeon 6975P-C).", "pydefect, finite-size charge corrections, 16 runs: 2 to 3 s each on 4 vCPUs, summing to 41 s.", "Its runs, timed or not, include those on the perfect crystal, and the semilocal search for the defect's structures."]}}